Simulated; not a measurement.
{"formula": "BaIrAsF", "space_group": "P4/nmm", "property": "plasma frequency and Fermi velocity", "method": {"name": "r²SCAN", "program": "The DFT code and BoltzTraP2 26.3.1", "known_error": "In our tests on 28 metals, its plasma frequencies missed the measured ones by 13% in the median and were mostly too high, most of all in the magnets Fe and FeSn, at 1.7 and 2.6 times the measured."}, "notes": ["BoltzTraP2 interpolated the bands from 312 irreducible k-points. The sums over the Fermi surface are at 300 K, without spin–orbit coupling. The plasma frequency is Drude's, unscreened. All electrons are taken to have one mean free path λ, which isn't calculated. Correlations that make electrons heavier are left out."], "values": {"plasma_frequency_eV": 3.02, "rms_fermi_velocity_1e5_m_per_s": 4.68, "resistivity_times_mean_free_path_1e-16_ohm_m2": 25.5, "lowest_plasma_frequency_eV": 0.27, "highest_plasma_frequency_eV": 3.69, "resistivity_times_mean_free_path_along_best_axis_1e-16_ohm_m2": 17.1, "resistivity_times_mean_free_path_along_worst_axis_1e-16_ohm_m2": null}, "structure": {"origin_choice": 2, "cell": {"a": 4.128, "c": 9.553}, "sites": [["Ba", "2c", 0.25, 0.25, 0.3315], ["Ir", "2a", 0.75, 0.25, 0], ["As", "2c", 0.25, 0.25, 0.8572], ["F", "2b", 0.75, 0.25, 0.5]], "relaxed_in": "r²SCAN", "starting_structure": "a calculated one from the Alexandria database"}, "ground_state": {"method": "r²SCAN", "program": "dft", "energy_above_hull_meV_per_atom": 0, "magnetic_order": "none"}, "notes_on_the_results": {"notes": ["The plasma frequency is 3.69 eV in the ab plane and 0.27 along c, with a root mean square of 3.02. On their own k-mesh, these sums have 0.32 states per eV and atom at the Fermi level.", "The resistivity times λ is 17.1 × 10⁻¹⁶ Ω m² in the ab plane and 2900 along c, with a harmonic mean of 25.5. A product of over 999 isn't given as a value, since it is only rough, and the k-mesh's noise can make it far too low."]}, "run_times": {"this_property": ["r²SCAN single point with band energies, 2 runs (8 atoms, 256 k-points): 18 s (bands at 56 k-points) and 18 s (bands at 126 k-points) on 4 vCPUs (AMD EPYC).", "r²SCAN single point with band energies, 3 runs (8 atoms, 256 k-points): from 9 s (bands at 312 k-points) to 12 s (bands at 320 k-points) on 16 vCPUs (AMD EPYC), summing to 31 s.", "BoltzTraP2, band interpolation and Boltzmann transport, 3 runs (8 atoms, 2 bands): from 2 s (56 irreducible k-points) to 3 s (312 irreducible k-points) on 4 vCPUs (AMD EPYC), summing to 8 s.", "Together these used 11 vCPU-minutes."]}}